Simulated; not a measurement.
{"formula": "Ba2Pt3SbO12", "space_group": "R-3m", "property": "electric field gradients and quadrupole couplings", "method": {"name": "r²SCAN", "program": "dft", "known_error": "In our tests on 74 crystals, none a known magnet or with a U, 83 quadrupole couplings lay typically 10% from the measured ones, but small ones can be far off, and in four salts with nearly degenerate d orbitals Fe's Mössbauer splittings were mostly 1.6 to 3 times too large."}, "notes": ["The gradients are for atoms at rest. Vzz is the tensor's principal value of largest size. A coupling is the size of eQVzz/h, for the isotope's tabulated quadrupole moment Q (Stone, IAEA, INDC(NDS)-0833, 2021). A site's number counts its element's sites in the structure's order.", "Spin–orbit coupling is left out, which can move the gradients at and beside Pt and Sb. In our tests it moved some heavy elements' by next to nothing, and Bi's in Bi₂Se₃ by over half.", "The gradients are those of the magnetic state, whose order, uneven filling of the orbitals or slight distortion can give a site a gradient or an asymmetry that the structure's symmetry forbids. Where it makes a site's atoms differ, the largest is given. An NQR line leaves out the hyperfine field of that order, which would split it.", "The remaining notes are on the crystal's structure and ground state.", "Without a U, r²SCAN can turn an insulating oxide or halide with moments into a metal.", "The magnetic orders were compared without spin–orbit coupling, which is strong on Pt, and can change which is lowest.", "r²SCAN can give a metal moments that are too large, or that the real one lacks, and can choose the wrong order."], "caution": "Some of these results are doubtful; see the notes after them.", "values": {"sites": {"Ba": {"Vzz_1e21_V_per_m2": -0.58, "asymmetry": 0.0, "isotope": "137Ba", "quadrupole_coupling_size_MHz": 3.29, "highest_NQR_line_MHz": 1.65}, "Pt": {"Vzz_1e21_V_per_m2": null}, "Sb": {"Vzz_1e21_V_per_m2": 2.12, "asymmetry": 0.0, "Vzz_axis": "along c", "isotope": "121Sb", "quadrupole_coupling_size_MHz": 27.9, "highest_NQR_line_MHz": 8.36}, "O1": {"Vzz_1e21_V_per_m2": 9.69, "asymmetry": 0.22, "isotope": "17O", "quadrupole_coupling_size_MHz": 6.0, "highest_NQR_line_MHz": 1.78}, "O2": {"Vzz_1e21_V_per_m2": 11.4, "asymmetry": 0.69, "isotope": "17O", "quadrupole_coupling_size_MHz": 7.03, "highest_NQR_line_MHz": 1.96}}}, "structure": {"cell": {"a": 7.027, "c": 17.727}, "sites": [["Ba", "6c", 0, 0, 0.3751], ["Pt", "9d", 0.5, 0, 0.5], ["Sb", "3a", 0, 0, 0], ["O", "18h", 0.1407, 0.8593, 0.1919], ["O", "18h", 0.1406, 0.8594, 0.9439]], "relaxed_in": "r²SCAN", "starting_structure": "a calculated one from the Alexandria database"}, "ground_state": {"method": "r²SCAN", "program": "dft", "energy_above_hull_meV_per_atom": 78, "magnetic_order": "ferromagnetic"}, "notes_on_the_results": {"notes": ["In 10²¹ V/m², Vzz comes out as +8.6 (asymmetry 0.16) at Pt. That isn't given as a value, since it's what is left of large parts that cancel, on which our codes have disagreed.", "By Löwdin's projections, Sb's p orbital along the axis of Vzz holds 0.61 electrons, and the two across it 0.59 each on average. These counts move charge from anions to cations, so they compare only between sites with like neighbours, and to about 0.03 electron. In our tests an imbalance of under 0.2 electron followed the gradient poorly.", "At Ba, O1 and O2, a coarser mesh of k-points may change the gradient by up to a quarter, or by 0.04 × 10²¹ V/m² where it is small.", "The remaining notes are on the crystal's structure and ground state.", "Spin–orbit coupling takes the ground state's density of states at the Fermi level from 0.28 to 0.36 per eV per atom."]}, "run_times": {"this_property": ["r²SCAN single point with electric field gradients, 2 runs (18 atoms, spin-polarised): 24 s (7×7×7 k-mesh) and 36 s (9×9×9 k-mesh) on 16 vCPUs (AMD EPYC).", "r²SCAN single point (18 atoms, 7×7×7 k-mesh, spin-polarised): 28 s on 16 vCPUs (AMD EPYC).", "Together these used 23 vCPU-minutes."]}}